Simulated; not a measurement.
{"formula": "Zr2Ni2Cu2InAl", "space_group": "P-4m2", "property": "plasma frequency and Fermi velocity", "method": {"name": "r²SCAN", "program": "The DFT code and BoltzTraP2 26.3.1", "known_error": "In our tests on 28 metals, its plasma frequencies missed the measured ones by 13% in the median and were mostly too high, most of all in the magnets Fe and FeSn, at 1.7 and 2.6 times the measured."}, "notes": ["BoltzTraP2 interpolated the bands from 168 irreducible k-points. The sums over the Fermi surface are at 300 K, without spin–orbit coupling. The plasma frequency is Drude's, unscreened. All electrons are taken to have one mean free path λ, which isn't calculated. Correlations that make electrons heavier are left out."], "structure": {"cell": {"a": 4.403, "c": 6.245}, "sites": [["Zr", "1a", 0, 0, 0], ["Zr", "1c", 0.5, 0.5, 0.5], ["Ni", "2g", 0, 0.5, 0.2675], ["Cu", "2g", 0, 0.5, 0.7336], ["In", "1b", 0.5, 0.5, 0], ["Al", "1d", 0, 0, 0.5]], "relaxed_in": "r²SCAN", "starting_structure": "a calculated one from the Open Quantum Materials Database"}, "values": {"plasma_frequency_eV": 3.28, "rms_fermi_velocity_1e5_m_per_s": 3.94, "resistivity_times_mean_free_path_1e-16_ohm_m2": 18.9, "lowest_plasma_frequency_eV": 3.2, "highest_plasma_frequency_eV": 3.31, "resistivity_times_mean_free_path_along_best_axis_1e-16_ohm_m2": 18.4, "resistivity_times_mean_free_path_along_worst_axis_1e-16_ohm_m2": 20.2}, "ground_state": {"method": "r²SCAN", "program": "dft", "energy_above_hull_meV_per_atom": 11, "magnetic_order": "none"}, "notes_on_the_results": {"notes": ["The plasma frequency is 3.31 eV in the ab plane and 3.20 along c, with a root mean square of 3.28. On their own k-mesh, these sums have 0.40 states per eV and atom at the Fermi level.", "The resistivity times λ is 18.4 × 10⁻¹⁶ Ω m² in the ab plane and 20.2 along c, with a harmonic mean of 18.9."]}, "run_times": {"this_property": ["r²SCAN single point with band energies, 2 runs (8 atoms, 392 k-points): 20 s (bands at 75 k-points) and 30 s (bands at 168 k-points) on 4 vCPUs (AMD EPYC).", "r²SCAN single point with band energies (8 atoms, 392 k-points, bands at 320 k-points): 18 s on 16 vCPUs (AMD EPYC).", "BoltzTraP2, band interpolation and Boltzmann transport, 2 runs (8 atoms, 6 bands): 4 s (75 irreducible k-points) and 4 s (168 irreducible k-points) on 4 vCPUs (AMD EPYC).", "Together these used 8.7 vCPU-minutes."]}}